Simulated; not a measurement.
{"formula": "La2CoSi", "space_group": "Amm2", "property": "magnetic ordering temperature, exchange couplings and magnons", "method": {"name": "r²SCAN linear response, with a classical Monte Carlo", "program": "The DFT code and UppASD 6.0.2"}, "notes": ["These values belong to the calculated collinear order, which may well not be the real one, and another order would have others.", "The spins are turned slightly, with all the electrons free to relax, and the energy is mapped on E = −Σ J e·e over pairs of unit vectors, so a positive J favours parallel spins.", "The Curie–Weiss temperature is much rougher than an ordering temperature, and can have the wrong sign where couplings compete.", "A coupling's neighbours are the number of such pairs that an atom of its first site has, on average.", "An element's sites are numbered as they come in the structure.", "The remaining notes are on the crystal's structure and ground state.", "r²SCAN puts the magnetic metals Cr, Fe and Co too low in energy beside many of their compounds, so one that has been made can seem unstable, most of all where that element is among its competing phases.", "r²SCAN can give a metal moments that are too large, or that the real one lacks, and can choose the wrong order."], "caution": "Some of these results are doubtful; see the notes after them.", "values": {"neel_temperature_K": 110, "mean_field_temperature_K": 202, "curie_weiss_temperature_K": 75, "model_keeps_the_order": true, "magnon_bandwidth_meV": 339, "fastest_magnon_speed_km_per_s": 83, "mean_spins_with_what_they_induce_μB": {"Co": 0.69}, "chief_couplings": [{"pair": "Co–Co", "distance_Å": 4.2, "neighbours": 2, "spins": "parallel", "J_meV": 17.4}, {"pair": "Co–Co", "distance_Å": 4.42, "neighbours": 2, "spins": "opposed", "J_meV": -5.2}, {"pair": "Co–Co", "distance_Å": 5.78, "neighbours": 2, "spins": "opposed", "J_meV": -7.3}, {"pair": "Co–Co", "distance_Å": 5.78, "neighbours": 2, "spins": "parallel", "J_meV": -3.2}, {"pair": "Co–Co", "distance_Å": 7.15, "neighbours": 4, "spins": "parallel", "J_meV": 1.9}, {"pair": "Co–Co", "distance_Å": 7.15, "neighbours": 4, "spins": "opposed", "J_meV": 0.8}, {"pair": "Co–Co", "distance_Å": 8.41, "neighbours": 2, "spins": "parallel", "J_meV": 1.9}, {"pair": "Co–Co", "distance_Å": 9.49, "neighbours": 4, "spins": "parallel", "J_meV": 1.2}, {"pair": "Co–Co", "distance_Å": 9.49, "neighbours": 4, "spins": "opposed", "J_meV": 0.2}, {"pair": "Co–Co", "distance_Å": 9.49, "neighbours": 4, "spins": "opposed", "J_meV": -0.1}]}, "structure": {"cell": {"a": 4.204, "b": 4.417, "c": 10.68}, "sites": [["La", "2a", 0, 0, 0], ["La", "2b", 0.5, 0, 0.2845], ["Co", "2a", 0, 0, 0.686], ["Si", "2b", 0.5, 0, 0.5877]], "relaxed_in": "r²SCAN", "starting_structure": "a guess, made by putting other elements into a known structure and scaling its cell"}, "ground_state": {"method": "r²SCAN", "program": "dft", "energy_above_hull_meV_per_atom": 107, "magnetic_order": "antiferromagnetic"}, "notes_on_the_results": {"notes": ["In this calculation it is a metal. The moment on La1 (0.14 μB) counts as induced, and not as a spin. Induced moments are by Hirshfeld's partitioning.", "All of one atom's couplings add up to: Co +68.1 meV. In such a sum each counts as positive where it favours this order. The model fades them out between 12 and 24 Å, and each sum is of the faded ones, though the chief couplings are given whole. Pairs that the crystal's symmetry relates have different couplings in this order, which no Heisenberg model on a rigid lattice would give. The couplings are therefore averaged for all but the magnons, and then add up to: Co +52.2 meV. In the model, parallel spins lie 16 meV per spin above this order, with the structure held.", "In the model this order is stable against every small turn, so no spiral, canting or other order lies lower.", "Moments this small change their size as they turn, which the model leaves out, so the temperatures may be wrong by a factor of two or more. Couplings that oppose this order cancel 35% of those that favour it. The Monte Carlo's figure is sensitive to errors in that share.", "The magnons are from linear spin-wave theory without anisotropy. The long waves' speed in the slowest direction couldn't be settled. The higher magnons would be broadened by the electrons' spin flips. The model holds these small moments at a fixed size, so its magnons may be far off.", "The response is on a k-mesh of 486 points, with a smearing of 0.1 eV.", "A metal's distant couplings converge slowly. In our test on 142 metals of up to 16 atoms, by the force theorem, a k-mesh 1.5 times as fine, with the couplings faded out by 36 Å, changed the mean-field temperature by a median 1%. It changed those stiffnesses and magnon speeds that we would give as values by a median 3%, and one in ten by over 14%, and it reversed the order's stability against small turns in 9 of the metals.", "The remaining notes are on the crystal's structure and ground state.", "Another structure of this formula, one from Alexandria in space group R3m, lies 50 meV per atom below the crystal.", "In its magnetic order, a distortion shifts atoms by up to 0.09 Å, which is averaged out in the structure that is given."]}, "run_times": {"this_property": ["r²SCAN single point (8 atoms, 80 k-points, spin-polarised, light settings): 15 s on 4 vCPUs (Intel Xeon).", "r²SCAN single point with exchange couplings (8 atoms, 486 k-points, spin-polarised): 24 min on 16 vCPUs (Intel Xeon).", "UppASD, classical Heisenberg Monte Carlo temperature scan with the model's ground state and spin waves (2 spins and 588 couplings per cell, supercells of some thousands of spins): 7.0 min on 2 vCPUs (AMD EPYC).", "Together these used 6.8 vCPU-hours."]}}